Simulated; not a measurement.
{"material": "amorphous Zr₈₇Y₁₃ oxide", "family": "amorphous high-κ oxides", "design": {"base": "Zr", "second": "Y", "second_percent": 13, "third": null, "third_percent": 0, "fourth": null, "fourth_percent": 0, "nitrogen": 0}, "nominal_atomic_percent": {"O": 65.93, "Y": 4.43, "Zr": 29.64}, "method": "The learned potential PET-MAD-S 1.6 cooled 6 melts of about 99 atoms (starting temperature 3600 to 4400 K) at 80 to 830 K/ps, with its pressure corrected to DFT's, to 45% of their starting temperature, and then to 300 K in a few ps. r²SCAN+rVV10 then relaxed each glass's atoms and volume at 0 K. Springs kept the hot anions from pairing. So fast a quench leaves more disorder than a real glass has, and the composition may really crystallise or unmix. VASP then calculated the cells in r²SCAN+rVV10 at one k-point, without spin. A cell counts as relaxed if no force is over 0.15 eV/Å. A learned potential proposes how the ions follow a strain or a field, and directions in which it slides are pinned. That can leave one cell's modulus a fifth too high. The moduli are Voigt's averages, an upper bound. Neighbours are counted within 1.32 times the cation's usual distance to its three nearest anions, and their means are over the cations. The mean bond length averages each kind of bond's median. The formation energy is from the elements' crystals and molecules, whose runs had their own cutoff and k-meshes, with no correction. The electrons' responses are plain r²SCAN's. The spectrum is of independent electrons on a finer mesh, with the empty bands raised by HSE06's shift. Tauc's line is fitted where α is 30,000 to 200,000 per cm, and no gap is given where it ends well below the cells' lowest transitions. The index is at 633 nm, from ε∞ in a finite field, with that spectrum's dispersion.", "check_against_measurements": {"summary": "Against measurements on dense films and bulk glasses of oxides and oxynitrides, this method's mean error, and its root-mean-square error in a change, were: density 1% low and 5% (45 cases); Young's modulus 18% low and 21% (29 cases); index 1% high and 3% (34 cases); dielectric constant κ 3% low and 37% (76 cases); Tauc gap 13% low and 23% (31 cases, and 1 with no value). Over amorphous materials of all sorts, they were 1% high and 2% for 50 bond lengths, and 1% high and 13% for 53 coordination numbers. No formation energy or thermal conductivity was compared.", "properties": {"density": {"bar": "met", "least_change_taken_as_resolved": "12%"}, "Young's modulus": {"bar": "missed, with an error in a change of 21% (23% among films), against a bar of 11% and 64% for predicting no change", "least_change_taken_as_resolved": "26%"}, "refractive index": {"bar": "missed, with an error in a change of 4.1% among films, against a bar of 3.5% and 19% for predicting no change", "least_change_taken_as_resolved": "7%"}, "dielectric constant κ": {"bar": "missed, with an error in a change of 37% (45% among films), against a bar of 15% and 90% for predicting no change", "least_change_taken_as_resolved": "57%"}, "Tauc gap": {"bar": "missed, with an error in a change of 23%, against a bar of 9% and 39% for predicting no change", "least_change_taken_as_resolved": "26%"}, "mean bond length": {"bar": "missed, with an error in a change of 2.7% among films, against a bar of 2% and 22% for predicting no change", "least_change_taken_as_resolved": "4%"}, "mean coordination number": {"bar": "missed, with an error in a change of 13% (15% among films), against a bar of 10% and 69% for predicting no change", "least_change_taken_as_resolved": "17%"}}}, "known_limit": "In the comparison with measurements, five of nine films with much La or Zr had a calculated κ of 1.6 to 1.8 times the measured one, though two of LaLuO₃ had a third too little. So a rise in κ that comes from adding either may not be real.", "density_g_per_cm3": {"mean": 5.587, "standard_error": 0.055, "cells": 6}, "youngs_modulus_gpa": {"mean": 139.254, "standard_error": 5.086, "cells": 6}, "refractive_index": {"mean": 2.178, "standard_error": 0.01, "cells": 4}, "static_dielectric_constant": {"mean": 23.958, "standard_error": 0.735, "cells": 4}, "tauc_gap_ev": {"mean": 5.104, "standard_error": 0.048, "cells": 4}, "mean_coordination": {"mean": 6.64, "standard_error": 0.091, "cells": 6}, "mean_bond_length_angstrom": {"mean": 2.163, "standard_error": 0.003, "cells": 6}, "formation_energy_ev_per_atom": {"mean": -3.697, "standard_error": 0.006, "cells": 6}, "reuss_lower_bound_on_youngs_modulus_gpa": 126.819, "neighbours": {"O": {"Y": {"number": 0.481, "median_distance_angstrom": 2.333}, "Zr": {"number": 2.949, "median_distance_angstrom": 2.135}}, "Y": {"O": {"number": 7.269, "median_distance_angstrom": 2.333}}, "Zr": {"O": {"number": 6.548, "median_distance_angstrom": 2.135}}}, "spectrum": {"note": "Near and below the gap it includes the defect states that so fast a quench leaves.", "photon_energy_ev": [4.1, 4.6, 5.1, 5.6, 6.1, 6.6, 7.1, 7.6, 8.1], "epsilon_2": [0.0, 0.0, 0.029, 0.444, 1.614, 3.392, 5.097, 5.834, 5.983]}, "notes_on_the_results": {"remarks": ["1 of the 6 melts showed Bragg peaks at first, and ended amorphous only when cooled again, faster.", "HSE06's highest filled and lowest empty levels at Γ, which may be a defect's, lie 5.09, 5.03, 4.94, 5.13 eV apart in the cells. It puts the six levels on each side of the gap 1.12 eV further apart, on average, than r²SCAN does.", "Tauc's line is fitted to the cells' mean r²SCAN spectrum of independent electrons, raised by that much, where α is 30,000 to 200,000 cm⁻¹. α first reaches 10,000 cm⁻¹ at 5.25 eV and 100,000 cm⁻¹ at 5.90 eV.", "The cells' own indices are 2.197, 2.174, 2.188, 2.152, and those cells' mean density is 5.524 g/cm³."]}, "run_times": ["melt and quench on the learned potential PET-MAD-S 1.6 (with VASP's single points, to correct its pressure), 5 runs (97 to 102 atoms): 5,125 to 13,948 s each on 4 vCPUs (AMD EPYC).", "r²SCAN+rVV10 relaxation in VASP, 6 runs (97 to 102 atoms): 294 to 1,083 s each on 16 vCPUs (AMD EPYC, Intel Xeon).", "r²SCAN response to a field in VASP, 4 runs (97 to 102 atoms): 1,829 to 2,748 s each on 16 vCPUs (AMD EPYC).", "r²SCAN+rVV10 force constants in VASP, 4 runs (97 to 102 atoms): 424 to 775 s each on 16 vCPUs (AMD EPYC, Intel Xeon).", "r²SCAN+rVV10 elastic constants in VASP, 6 runs (97 to 102 atoms): 683 to 948 s each on 16 vCPUs (AMD EPYC, Intel Xeon).", "HSE06 levels in VASP, 4 runs (97 to 102 atoms): 215 to 305 s each on 16 vCPUs (AMD EPYC, Intel Xeon).", "r²SCAN optical spectrum in VASP, 4 runs (97 to 102 atoms): 515 to 1,334 s each on 16 vCPUs (AMD EPYC, Intel Xeon).", "melt and quench on the learned potential PET-MAD-S 1.6 (100 atoms): 7,322 s on 4 vCPUs (AMD EPYC)."]}